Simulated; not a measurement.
{"formula": "MnInO3", "space_group": "P6_3/mmc", "property": "orbital make-up of the electronic states", "method": {"name": "r²SCAN+U (U = 1.7 eV on Mn), with Löwdin's projections of the states", "program": "our DFT code", "known_error": "In our tests on eleven compounds of Cr to Ni, VASP's U, which acts on other orbitals than our DFT code's, gave the d states 1 to 9 points more of the valence edge, in one made the lowest empty state another band's, and moved the d states' centre up by up to 0.4 eV and the anion's p down by up to 0.6 in the five where those were compared, while another choice of orbitals often changes a share by 10 to 60% of itself."}, "notes": ["Our DFT code projects the states on free atoms' orbitals, made orthogonal by Löwdin's method, and our own script averages over energy, so counts and shares are approximate.", "A shell's centre is the mean energy of the middle 80% of its filled states, over all its element's atoms, and its marks are the means around their 10% and 90% points. Its count includes its share of the bonds, so a formally empty shell has one too.", "What a shell has below the lowest energy that is counted, as in the 2s bands of N, O and F, is left out, so its count can be short.", "Energies are from the valence-band top, and states are counted down to −12 eV, or −17 for In 5s. A shell may have gaps between its marks, so its centre is a mean and needn't be a level. Weight in a distant band can pull a mark far out, and the centre too.", "The U lowers the filled states of the shell that it acts on and raises the empty ones, so these figures depend on its size.", "The shares of the highest filled and the lowest empty state are means over any states that are degenerate with them. Those within 0.3 eV can differ, since a flatter band nearby can outweigh that state.", "The rest of the states lies in shells that aren't named, such as most elements' outer s, or in no orbital, as between the atoms. Most metals' empty p shells aren't projected on, so their neighbours' counts and shares take in part of that weight.", "These states are calculated without spin–orbit coupling, which would split In 5p.", "The remaining notes are on the crystal's structure and ground state.", "Another structure of this formula, one from the Materials Project in space group P6_3cm, lies 6 meV per atom below the crystal.", "A real form can lie above another if it is made at high pressure or temperature. DFT can also misrank two forms, as r²SCAN puts rutile above anatase, and hcp Co above bcc.", "In our tests on oxides, the gap in r²SCAN with a U missed measured ones by 0.5 eV on average, and was about as often too wide as too narrow.", "r²SCAN+U can choose the wrong magnetic order, or give one to a crystal that really has none."], "caution": "The crystal's structure or ground state is in some doubt; see the notes after the results.", "structure": {"cell": {"a": 3.403, "c": 11.6}, "sites": [["Mn", "2c", "1/3", "2/3", 0.25], ["In", "2a", 0, 0, 0], ["O", "2b", 0, 0, 0.25], ["O", "4f", "1/3", "2/3", 0.0852]], "relaxed_in": "r²SCAN+U (U = 1.7 eV on Mn)", "starting_structure": "a calculated one from the Materials Project"}, "values": {"filled_shells": {"Mn 3d": {"electrons_per_atom": 4.9, "centre_eV": -3.8, "lower_mark_eV": -6.0, "upper_mark_eV": -1.2}, "In 5s": {"electrons_per_atom": 0.5, "centre_eV": -6.34, "lower_mark_eV": -7.2, "upper_mark_eV": -4.0}, "In 5p": {"electrons_per_atom": 0.7, "centre_eV": -4.7, "lower_mark_eV": -6.2, "upper_mark_eV": -2.5}, "O 2p": {"electrons_per_atom": 5.0, "centre_eV": -3.84, "lower_mark_eV": -6.2, "upper_mark_eV": -1.5}}, "shares_within_0.3_eV_of_the_valence_band_top_percent": {"O 2p": 53, "Mn 3d": 44, "the rest": 3}, "shares_within_0.3_eV_of_the_conduction_band_bottom_percent": {"Mn 3d": 60, "O 2p": 21, "In 5s": 5, "In 5p": 2, "the rest": 12}, "shares_of_the_highest_filled_state_percent": {"O 2p": 57, "Mn 3d": 41, "the rest": 2}, "shares_of_the_lowest_empty_state_percent": {"Mn 3d": 60, "O 2p": 13, "In 5s": 13, "In 5p": 1, "the rest": 13}}, "ground_state": {"method": "r²SCAN+U", "program": "our DFT code", "energy_above_hull_meV_per_atom": 7, "magnetic_order": "antiferromagnetic", "kind_of_order_is_decided_in_this_method": false}, "notes_on_the_results": {"notes": ["The remaining notes are on the crystal's structure and ground state.", "The magnetic order is undecided, since the states that were compared may fill their orbitals differently.", "In rougher runs, whose k-points may differ, another magnetic order has nearly the lowest one's energy, and a gap in r²SCAN+U that is about 0.4 eV wider.", "In its magnetic order, a distortion strains the crystal by up to 0.6% and shifts atoms by up to 0.01 Å, which is averaged out in the structure that is given.", "The electrons with a U may settle in several states, and this is the lowest that a search found in this cell."]}, "run_times": {"this_property": ["Our DFT code, r²SCAN+U single point with density of states (20 atoms, 135 k-points, 800-point k-mesh for the density of states, spin-polarised): 65 s on 16 vCPUs (AMD EPYC)."]}}